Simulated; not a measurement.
{"formula": "BiCo2F9", "space_group": "C2", "property": "vacancy", "of": {"defect": "F vacancy", "charge": 0}, "method": {"name": "r²SCAN+U (U = 2.3 eV on Co) supercell, relaxed in a fixed cell", "program": "dft", "known_error": ""}, "notes": ["Only the neutral defect was calculated, though in a crystal with a gap a charged one may cost less.", "An element's sites are numbered in the order in which the structure lists them.", "The values leave out spin–orbit coupling.", "The remaining notes are on the crystal's structure and ground state.", "In our tests on five chlorides and bromides, the gap in r²SCAN with a U was up to 1.5 eV too narrow. We have tested no fluoride, whose gap may be several eV too narrow.", "r²SCAN+U can choose the wrong magnetic order, or give one to a crystal that really has none.", "With a U, an order of the d orbitals can distort a crystal far more than it really does."], "caution": "Some of these results are doubtful; see the notes after them.", "values": {"formation_energy_with_its_atom_put_in_its_element_eV": null, "element_as": null, "change_of_net_moment_muB": null}, "structure": {"cell": {"a": 8.575, "b": 5.222, "c": 7.346, "beta": 90.66}, "sites": [["Bi", "2a", 0, 0, 0], ["Co", "4c", 0.1688, 0.4986, 0.3539], ["F", "2b", 0, 0.6259, 0.5], ["F", "4c", 0.0213, 0.3375, 0.2079], ["F", "4c", 0.1612, 0.7841, 0.1806], ["F", "4c", 0.1749, 0.8499, 0.8032], ["F", "4c", 0.1907, 0.1859, 0.5063]], "relaxed_in": "r²SCAN+U (U = 2.3 eV on Co)", "starting_structure": "a calculated one, made by putting other elements into a structure from the Materials Project or the Crystallography Open Database and relaxing it with the learned potential PET-OMat"}, "ground_state": {"method": "r²SCAN+U", "program": "dft", "energy_above_hull_meV_per_atom": 44, "magnetic_order": "antiferromagnetic"}, "notes_on_the_results": {"notes": ["Those differ slightly, which adds to the error of any difference between the runs, and can by itself fail a check.", "Its energy isn't settled. It changes how the orbitals are filled over 5.0 Å away, so the supercell has left the crystal's state. In a supercell of 96 atoms that repeats every 11.5 Å, the calculation gave 2.04 eV for the vacancy on F4, against F₂'s fitted energy. The cell's net moment changed by 1.00 μB. A lone vacancy's energy in this crystal may be very different, so nothing here counts as a value. A learned potential (PET-OMat) gave DFT its first guess.", "The remaining notes are on the crystal's structure and ground state.", "The crystal's relaxation began in space group P321 with 12 atoms in the primitive cell, and didn't keep that symmetry."]}, "run_times": {"this_property": ["The learned potential PET-OMat, relaxations of a supercell with a vacancy (95 atoms, 5 defect positions): 3.6 min on 16 vCPUs (AMD EPYC).", "r²SCAN+U relaxation in a fixed cell, 17 runs (8 k-points, spin-polarised): from 6.3 min (95 atoms, 8 steps) to 18 min (95 atoms, 27 steps) on 16 vCPUs (AMD EPYC), summing to 3.1 h.", "r²SCAN+U relaxation in a fixed cell, with its SCF unconverged, 2 runs (95 atoms, 8 k-points, spin-polarised): 17 to 24 min each on 16 vCPUs (AMD EPYC).", "r²SCAN+U single point (12 atoms, 64 k-points, spin-polarised): 25 s on 4 vCPUs (Intel Xeon).", "r²SCAN+U single point, 4 runs (spin-polarised): from 21 s (12 atoms, 144 k-points) to 2.7 min (95 atoms, 18 k-points) on 16 vCPUs (AMD EPYC), summing to 7.9 min.", "r²SCAN+U relaxation in a fixed cell (95 atoms, 8 k-points, spin-polarised, 13 steps): 3.8 h on 32 vCPUs (AMD EPYC).", "Together these used 183 vCPU-hours.", "Its runs, timed or not, include those on the perfect crystal, but not any shared ones behind its element's energy."]}}